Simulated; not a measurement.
{"formula": "Mg2V2O7", "space_group": "P2_1/c", "property": "point defect", "of": {"defect": "Mg on V's site", "site": ["V", "4e", 0.3595, 0.7419, 0.0308]}, "method": {"name": "r²SCAN supercell at one k-point, searched from several starting structures in PBEsol, relaxed in VASP, given its energies by single points in our DFT code, corrected for its size, and set against HSE06's band edges", "program": "VASP 6.6.1 for the supercells' structures, with our DFT code for their energies, our DFT code for the band edges and the permittivity, our DFT code for the search for higher spins, and pydefect 0.10.1 for the correction", "known_error": "This sort of defect wasn't checked systematically, but donors' levels deeper than 0.1 eV were 0.4 eV from measured ones on average, and anion vacancies' 0.6 eV; formation energies were 0.5 eV off for Schottky and Frenkel pairs, nearly all in halides, and a like calculation of neutral oxygen vacancies was 0.8 eV off. All those tests but the oxygen vacancies' had VASP's energies for the supercells, and not our DFT code's. For those energies the cells weren't relaxed again in our DFT code, which would usually change the energies only slightly. A capture's relaxation and emission peak are more sensitive to that."}, "notes": ["O₂ is taken as no richer than at 1000 K and 1 bar, and all else is at 0 K.", "The remaining notes are on the crystal's structure and ground state.", "In our tests on thirteen oxides of pentavalent V, the gap in r²SCAN was from 13% narrower than the measured one to 30% wider, and more often wider."], "caution": "Some of these results are doubtful; see the notes after them.", "structure": {"cell": {"a": 6.602, "b": 8.388, "c": 9.457, "beta": 100.71}, "sites": [["Mg", "4e", 0.1469, 0.1215, 0.4637], ["Mg", "4e", 0.3077, 0.1105, 0.1811], ["V", "4e", 0.1931, 0.02, 0.8143], ["V", "4e", 0.3595, 0.7419, 0.0308], ["O", "4e", 0.0288, 0.0781, 0.2472], ["O", "4e", 0.149, 0.6216, 0.9956], ["O", "4e", 0.1718, 0.1309, 0.9598], ["O", "4e", 0.2519, 0.1406, 0.6845], ["O", "4e", 0.3226, 0.6278, 0.652], ["O", "4e", 0.3917, 0.6297, 0.3767], ["O", "4e", 0.4295, 0.1307, 0.399]], "relaxed_in": "r²SCAN", "starting_structure": "a measured one from the Crystallography Open Database"}, "values": {"host_band_gap_eV": 4.78, "stable_charges": null, "transition_levels": [{"charges": "+2/+1", "above_valence_band_eV": 1.56, "below_conduction_band_eV": 3.22}, {"charges": "+1/0", "above_valence_band_eV": 2.81, "below_conduction_band_eV": 1.98}, {"charges": "0/-2", "above_valence_band_eV": null, "below_conduction_band_eV": null}, {"charges": "-2/-3", "above_valence_band_eV": null, "below_conduction_band_eV": null}], "formation_energy_with_fermi_level_at_valence_band_top_eV": {"+2": 0.5, "+1": 2.06, "0": 4.86, "-1": 8.13, "-2": 11.28, "-3": 14.81}, "formation_energy_with_fermi_level_in_mid_gap_eV": 4.45, "growth_for_these_energies": {"favours_the_defect": "most", "chemical_potentials_from_elements_at_0_K_eV": {"Mg": -5.2, "V": -6.25}, "in_equilibrium_with": ["O₂ gas at 1000 K and 1 bar", "solid Mg₃V₂O₈ from the Materials Project"]}, "opposite_growth": {"chemical_potentials_from_elements_at_0_K_eV": {"Mg": -4.13, "V": -3.56}, "in_equilibrium_with": ["solid Mg₃V₂O₈ from the Materials Project", "solid V₆O₁₁ from the Materials Project"], "adds_to_formation_energy_eV": 1.61}, "unpaired_electrons": {"+2": 1, "+1": 0, "0": 1, "-2": 1, "-3": 0}, "capture_of_a_carrier": {"charge_before": 0, "captures": "hole", "zero_phonon_line_eV": 2.8, "relaxation_energy_eV": null, "mean_phonon_energy_meV": null, "huang_rhys_factor": null, "classical_barrier_to_nonradiative_capture_eV": null, "emission_peak_if_radiative_eV": null, "emission_width_at_300_K_eV": null}}, "ground_state": {"method": "r²SCAN", "program": "our DFT code", "energy_above_hull_meV_per_atom": 0, "magnetic_order": "none"}, "notes_on_the_results": {"notes": ["Charges from +3 to −3 were calculated, in a supercell of 88 atoms whose images lie 10.5 Å apart. There, at one mean-value k-point, away from Γ, VASP relaxed 28 defect structures with PBEsol, and then, with r²SCAN, the best at each charge that the defect held. A relaxation stops, often at its first step in the second functional, once it is predicted to gain under 4 meV more in the first or 8 meV in the second, and that gain is counted. One that runs out of steps may have up to 50 meV left. The size correction (after Kumagai and Oba) uses a static permittivity of 7.2 to 9.2 by axis. Of two sites it is on the one that is lowest at a charge of −3, by 0.01 eV in PBEsol. Its other charges were started only there, and on another site its levels may differ.", "Aligned by the mean electrostatic potential, HSE06's valence-band top lies 0.71 eV below r²SCAN's, and its conduction-band bottom 0.55 eV above r²SCAN's, whose gap is 3.52 eV with the supercell's settings. Unless it is said below, a deep level stays put while those edges move, so its depth changes by that edge's shift.", "The formation energies and levels are from single points in our DFT code with r²SCAN, at the same k-point, on the structures that VASP relaxed: the perfect cell's and the defect's at charges of +3, +2, +1, 0, −1, −2 and −3. The elements' energies are our DFT code's too, as the chemical potentials are. The structures, the spins, the orbitals that decide which states count and the relaxation that follows a capture are VASP's. So are r²SCAN's own gap and band edges above, and the energy by which the perfect crystal traps a carrier, which therefore compares only roughly with the energies here.", "At a charge of −3, it has 4 O at 1.87 to 2.08 Å, where V had 4 O at 1.64 to 1.86 Å, and one O atom has moved 1.1 Å off its site. At a charge of −2, with one unpaired electron and 74% of the atoms' spin on one O, it has 4 O at 1.84 to 2.00 Å, where V had 4 O at 1.64 to 1.86 Å, and one O atom has moved 1.0 Å off its site. At a charge of 0, with one unpaired electron and 85% of the atoms' spin on two O, it has 5 O at 1.96 to 2.21 Å, where V had 4 O at 1.64 to 1.86 Å (of which 1 O is now 2.45 Å away), and lies 1.5 Å off the site, and one O atom has moved 1.8 Å off its site, and two O have formed a bond of 1.44 Å. At a charge of +1, it has 6 O at 2.01 to 2.22 Å, where V had 4 O at 1.64 to 1.86 Å (of which 1 O is now 2.46 Å away), and lies 1.7 Å off the site, and one O atom has moved 1.7 Å off its site, and two O have formed a bond of 1.48 Å. At a charge of +2, with one unpaired electron and 94% of the atoms' spin on three O, it has 6 O at 1.97 to 2.17 Å, where V had 4 O at 1.64 to 1.86 Å (of which 1 O is now 2.58 Å away), and lies 1.9 Å off the site, and one O atom has moved 1.8 Å off its site, and two O have formed a bond of 1.34 Å.", "At a charge of −1 it or the atoms near it can rearrange, but the best such structure that was found seems to miss being stable by 0.06 eV (which isn't settled) where it comes nearest: it has 4 O at 1.86 to 2.13 Å, where V had 4 O at 1.64 to 1.86 Å, and lies 1.0 Å off the site, and one O atom has moved 1.8 Å off its site, and two O have formed a bond of 1.52 Å.", "Where a closed shell's last filled and first empty orbitals lay close in energy and were at least partly localised, our DFT code relaxed it in r²SCAN both without spin and as a triplet. For the charge of +3, where they lay 0.07 eV apart, the triplet puts a hole into the valence band, and so isn't counted as a state of the defect; its total energy is 0.19 eV lower than the closed shell's. With the true, wider gap the defect might hold such a triplet, so the spin at +3 is unsure in r²SCAN. No state with opposed spins and no net moment was sought.", "At a charge of 0 the defect can capture a hole from the valence-band top, which frees 2.80 eV. The energy that the atoms then give to phonons is uncertain, since before they move the captured carrier may lie partly in a band, so it isn't given, and nor is what follows from it. Any error in HSE06's gap passes into these energies. The hole is taken from its band's edge, though by this method it first traps itself in this crystal, by 0.53 eV, which would lower the zero-phonon line by as much.", "This method gives each carrier all of its band edge's move from r²SCAN to HSE06, or none of it, though a carrier may really take a part. Carriers that several atoms near the defect share are given none, which may leave the calculated state too low at a charge of +3 and +2. So the energy at a charge of +3 turns on that, and isn't settled.", "A separate search, for the crystal's doping limits, found this defect lower, with a formation energy at the valence-band top of 14.66 eV at a charge of −3 (for a charged state, that is VASP's energy plus the two codes' difference in this study), though perhaps on another site. So a stable charge or a level may be missing or wrong here.", "These numbers aren't settled, and are only for information. With the Fermi level at the valence-band top, the formation energy came out at 0.85 eV at a charge of +3.", "The size correction reaches 2.1 eV, so the energy at a charge of −3 is less sure. This Mg has no valence electron left to give once the defect's charge is −3, so at +1 the further holes are on the host's atoms. Only the nearest neighbours are listed, so longer bonds may be left out. In such a compound of V, HSE06's gap may be too wide as well as too narrow, and the levels' depths err with it. The edges' error also passes into the formation energies of charged states, and of those with a shallow or localised carrier.", "With two or more holes, this defect may have a lower structure than the search found, since two O atoms can then bond, and not every pair was tried. So the values that this is likeliest to change aren't given, and the others are for the structures that were found."]}, "run_times": {"this_property": ["Our DFT code, r²SCAN single point (44 atoms, 24 k-points): 8 s on 16 vCPUs (AMD EPYC).", "Our DFT code, HSE06 single point with band energies (44 atoms, 12 k-points, bands at 3 k-points): 3.8 min on 16 vCPUs (AMD EPYC).", "Our DFT code, r²SCAN single point with band energies (44 atoms, 36 k-points, bands at 4 k-points): 12 s on 16 vCPUs (AMD EPYC).", "Our DFT code, r²SCAN DFPT Γ-point phonons, permittivity and Born charges with their ground state (44 atoms, 24 k-points, further k-points of its own for the field's response): 3.5 min on 16 vCPUs (AMD EPYC).", "pydefect, finite-size charge corrections, 34 runs: 2 to 3 s each on 4 vCPUs, summing to 75 s.", "Our DFT code, r²SCAN relaxation of a supercell's atoms, to compare its spins, 2 runs (88 atoms, 1 k-point): 4.1 min (4 steps) and 8.9 min (spin-polarised, 5 steps) on 4 vCPUs (Intel Xeon).", "Our DFT code, r²SCAN single point, 8 runs (88 atoms, 1 k-point): from 43 s (charged cell) to 1.7 min (spin-polarised, charged cell) on 4 vCPUs (Intel Xeon), summing to 9.2 min.", "Its runs, timed or not, include those on the perfect crystal, and any on an element, but not those behind its hull of competing phases."]}}